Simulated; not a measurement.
{"formula": "Hf2TiN2", "space_group": "Pnma", "property": "Bader charges", "method": {"name": "r²SCAN, with Bader's analysis of the density", "program": "our DFT code", "known_error": "In our tests on over 100 crystals, our DFT code's and VASP's mean charges of an element differed by 0.01 e in the median, and by about 0.3 e at most, in perchlorates, where our DFT code's match a calculation with all the electrons."}, "notes": ["Sites are numbered by element in the order of the structure's list, and are given only where an element's atoms differ by 0.05 e or more.", "A Bader charge is not an oxidation state: in a salt it's usually smaller, and in an alloy it also counts how the atoms share the space.", "Our own script averages the atoms' charges, and gives any maximum of the density on a bond between two like atoms of a non-metal or metalloid to those atoms.", "Electrons between the atoms, as in an electride, count as an atom's unless the density has a maximum there.", "The values leave out spin–orbit coupling."], "values": {"mean_charges_e": {"Hf": 1.5, "Ti": 0.96, "N": -1.98}, "charges_of_unlike_sites_e": {"Hf1": 1.31, "Hf2": 1.7}, "mean_basin_volumes_Å3": {"Hf": 14.3, "Ti": 12.6, "N": 11.9}}, "structure": {"cell": {"a": 6.133, "b": 4.629, "c": 9.153}, "sites": [["Hf", "4c", 0.0685, 0.25, 0.2267], ["Hf", "4c", 0.1584, 0.25, 0.568], ["Ti", "4c", 0.1726, 0.25, 0.8938], ["N", "4c", 0.3602, 0.25, 0.0777], ["N", "4c", 0.4149, 0.25, 0.744]], "relaxed_in": "r²SCAN", "starting_structure": "a calculated one from the Alexandria database"}, "ground_state": {"method": "r²SCAN", "program": "our DFT code", "energy_above_hull_meV_per_atom": 27, "magnetic_order": "none"}, "run_times": {"this_property": ["Our DFT code, r²SCAN single point with Bader charges (20 atoms, 336 k-points): 27 s on 16 vCPUs (AMD EPYC)."]}}